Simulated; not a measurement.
{"title": "On YF₃(010), SiCl₂(CH₃)₂ hands one Cl to one Y atom, and leaves with one of the surface's halogen atoms", "sort": "barrier of a ligand exchange", "process": "A model of a step in thermal atomic layer etching. Materials and reagents are varied systematically, so this pair needn't be a known or workable etch.", "equation": "F* + SiCl₂(CH₃)₂ → Cl* + SiFCl(CH₃)₂", "notation": "A star marks what is bound to the surface. Each gas is the one written molecule, though some would condense or form dimers, as those of Al and Ga do strongly.", "surface": "YF₃(010). The reacting atom is one of the top Y atoms, chosen for its low coordination. It starts with 8 F as neighbours, of which no F is terminal. Only paths that hand the ligand to that atom were searched.", "series": [{"series": "On fluorides and fluorinated surfaces, SiCl₂(CH₃)₂ hands one Cl to a metal atom, and leaves with one of the surface's halogen atoms", "what_changes": "the surface", "here": "YF₃(010)"}, {"series": "On YF₃(010), a reagent hands one Cl to one Y atom, and leaves with one of the surface's halogen atoms", "what_changes": "the reagent", "here": "SiCl₂(CH₃)₂"}, {"series": "On YF₃(010), a compound of Si hands one Cl to one Y atom, and leaves with one of the surface's halogen atoms", "what_changes": "the ligands that stay", "here": "SiCl₂(CH₃)₂"}], "method": {"slab": "The slab was cut from the crystal, at r²SCAN+rVV10's lattice, as a stoichiometric and nonpolar one whose ending the learned potential PET-MAD chose. Both its sides were relaxed in r²SCAN+rVV10 before its lowest atoms were held. For this record DFT relaxed all but the 36 held atoms of the slab's 144 (Y₃₆F₁₀₈), in a periodic cell of 13.02 by 13.46 Å at 71° (1.66 nm²) that is 27.5 Å high.", "dft": "Plane-wave PAW DFT, with a cutoff of 570 eV (around which the plane waves fade out), the Γ point alone, Gaussian smearing of 0.02 eV and a dipole correction. Each gas is one molecule in a box, at the same cutoff. Structures were converged on r²SCAN+rVV10's own forces, to 0.03 eV/Å unless a doubt says otherwise, by our optimiser, in which a learned potential only chooses the next point. Each energy is then a single point with a search for lower electronic states, magnetic ones included. The values in HSE06-D3(BJ), rev-vdW-DF2, RPBE and ωB97M-V are such single points on r²SCAN+rVV10's structures, and not those methods' own minima or saddles. RPBE has no dispersion term, so can put a state that dispersion binds, as it does a large adsorbed molecule, far too high.", "search": "Paths were searched with the potential PET-MAD (PET-MAD-S 1.6, learned from r²SCAN without spin), with D3(BJ) added. From 32 choices of reacting atoms it relaxed 224 poses with the bonds half made, tried to climb from 32 of them to saddles, and drove the bonds from 20 other starts, and found 25 paths, repeats included. The choices were of these sorts: Si goes to a bridging F of the same Y atom; Si goes to a bridging F that isn't bonded to that Y atom. 5 of the lowest paths were then tried in DFT. The record gives one that runs downhill from the gas if there is one, and otherwise the lowest, preferring those without side reactions. Each saddle has a negative curvature in DFT, and was followed down on both sides. A lower path, or another reaction altogether, may exist. Where a path's products lie above its saddle, it was ranked mostly by their energy in the potential. The chosen path began with the reagent's centre already on the anion, so DFT also sought the way there, by drawing that bond apart. The potential also searched for deeper bound states, from about 30 starts in which the ligand had already passed. In r²SCAN+rVV10, none had a rise to the products over 0.1 eV above the path's largest.", "zero_point_terms": "They are harmonic, from the vibrations of 14 atoms at and around the reacting bonds, with all the others held.", "warnings": "The optimiser's points go through the program's interface for dynamics, which can warn of a trajectory's energy whenever the search jumps to an unrelated structure. A real change of electronic state at a given structure shows against its single point, and is then listed as a doubt."}, "known_errors": ["This sort missed our check against the temperatures at which chlorosilanes begin to exchange Cl for F on fluoride powders, which tests only an order. Over 14 cases, the path's highest point over the free reagent in r²SCAN+rVV10 put 16 of 22 like pairs (73%) in the measured order, where the mark was 75% and chance gives 50%. No other reagent or sort of surface was tested. Si(CH₃)₄, which doesn't react, lay above SiCl₄ on 5 of the 5 fluorides that have both values, where the mark was 5 of 6. No single step's measured barrier was found.", "A search with twice the effort and another seed led DFT to a highest saddle or a product over 0.1 eV lower in 8 of 28 repeated cases (by up to 1.19 eV), and to another sort of outcome in 3. On bare oxides alone, it found a lower one in 4 of 7. A finer k-mesh changed 14 cases' energies by 0.003 eV on average (0.4% of their mean size), and by at most 0.01.", "Molecules and crystals passed our check of the changes between like cases, against measured or tabulated enthalpies, which include the vibrations that these energies lack. r²SCAN+rVV10's mean errors, with their shares of the enthalpies' mean size, were 0.17 eV (5%) for 19 sublimations of halides, 0.10 eV (9%) for 13 gaseous dimers and adducts, 0.31 eV (33%) for 9 gas reactions that each exchange two to four F for Cl (half of it from InF₃ alone) and 0.33 eV (35%) for 4 reactions that form gaseous acetylacetonates. In the first two groups its values mostly lie above the enthalpies. On r²SCAN+rVV10's structures the four shares were 4, 8, 50 and 52% in HSE06-D3(BJ); 11, 10, 39 and 46% in rev-vdW-DF2; 43, 42, 41 and 53% in RPBE; 4, 5, 35 and 24% in ωB97M-V.", "Energies are electronic ones, extrapolated to no smearing, with no zero-point, thermal or entropy terms and no spin–orbit coupling. They hold for this slab and coverage, and the slab's size wasn't varied for this case."], "doubts": ["Some of these results are doubtful; see the notes after them."], "reacting_bonds": {"site_and_mechanism": "Si goes to a bridging F of the same Y atom", "bonds_to_form": ["Cl147–Y27", "Si145–F128"], "bonds_to_break": ["Si145–Cl147"], "bonds_free_to_break_or_stay": ["F128–Y27", "F128–Y28"]}, "outcome": "One saddle was found on the path. The step's largest rise is from the path's end to the products apart.", "values": [{"quantity": "barrier, for a later part of the step", "definition": "The energy of the saddle less that of the adsorbed complex. The path itself starts 0.41 eV above the latter, and no barrier between those two was calculated.", "eV": {"r²SCAN+rVV10": 0.58, "HSE06-D3(BJ)": 0.53, "rev-vdW-DF2": 0.62, "RPBE": 0.78, "ωB97M-V": 0.57}, "agreement": "The slab's 4 methods with dispersion span 0.09 eV, or 16% of r²SCAN+rVV10's value.", "zero_point_term_to_add_eV": {"r²SCAN+rVV10": 0.01}}, {"quantity": "saddle's energy from the gas, for a later part of the step", "definition": "The energy of the saddle less that of the reactants apart. It's negative where the saddle lies below the gas's level.", "eV": {"r²SCAN+rVV10": -0.02, "HSE06-D3(BJ)": -0.11, "rev-vdW-DF2": 0.16, "RPBE": 1.17, "ωB97M-V": -0.05}, "agreement": "The slab's 4 methods with dispersion disagree on the sign, and span 0.27 eV.", "zero_point_term_to_add_eV": {"r²SCAN+rVV10": 0.03}}, {"quantity": "reverse barrier, for a part of the step", "definition": "The energy of the saddle less that of the path's end.", "eV": {"r²SCAN+rVV10": 1.09, "HSE06-D3(BJ)": 0.99, "rev-vdW-DF2": 0.98, "RPBE": 0.89, "ωB97M-V": 1.1}, "agreement": "The slab's 4 methods with dispersion span 0.12 eV, or 11% of r²SCAN+rVV10's value.", "zero_point_term_to_add_eV": {"r²SCAN+rVV10": -0.01}}, {"quantity": "largest rise", "definition": "Each method's own largest rise from one state to a later one, between the reactants and the products, among the states that it calculated. In r²SCAN+rVV10 it's from the path's end to the products apart.", "eV": {"r²SCAN+rVV10": 0.76, "HSE06-D3(BJ)": 0.73, "rev-vdW-DF2": 0.62, "RPBE": 1.17, "ωB97M-V": 0.77}, "agreement": "The slab's 4 methods with dispersion span 0.15 eV, or 20% of r²SCAN+rVV10's value.", "zero_point_term_to_add_eV": {"r²SCAN+rVV10": -0.03}}, {"quantity": "adsorption energy", "definition": "The energy of the adsorbed complex less that of the reactants apart. It's negative where the gas binds, before it reacts. Only places near the reacting sites were searched.", "eV": {"r²SCAN+rVV10": -0.61, "HSE06-D3(BJ)": -0.64, "rev-vdW-DF2": -0.45, "RPBE": 0.38, "ωB97M-V": -0.62}, "agreement": "The slab's 4 methods with dispersion agree on the sign, and span 0.19 eV, or 31% of r²SCAN+rVV10's value. RPBE, without dispersion, has the opposite sign to r²SCAN+rVV10.", "zero_point_term_to_add_eV": {"r²SCAN+rVV10": 0.02}}, {"quantity": "reaction energy", "definition": "The energy of the products apart less that of the reactants apart. It's negative where the step releases energy. The surface after was relaxed from this path's end, and may not be in its lowest form.", "eV": {"r²SCAN+rVV10": -0.35, "HSE06-D3(BJ)": -0.37, "rev-vdW-DF2": -0.26, "RPBE": -0.1, "ωB97M-V": -0.37}, "agreement": "The slab's 4 methods with dispersion agree on the sign, and span 0.11 eV, or 31% of r²SCAN+rVV10's value. RPBE, without dispersion, has the same sign as r²SCAN+rVV10.", "zero_point_term_to_add_eV": {"r²SCAN+rVV10": 0.01}}, {"quantity": "reaction energy before anything leaves", "definition": "The energy of the path's end less that of the reactants apart.", "eV": {"r²SCAN+rVV10": -1.11, "HSE06-D3(BJ)": -1.1, "rev-vdW-DF2": -0.82, "RPBE": 0.28, "ωB97M-V": -1.14}, "agreement": "The slab's 4 methods with dispersion agree on the sign, and span 0.32 eV, or 29% of r²SCAN+rVV10's value. RPBE, without dispersion, has the opposite sign to r²SCAN+rVV10.", "zero_point_term_to_add_eV": {"r²SCAN+rVV10": 0.04}}, {"quantity": "desorption energy of what leaves", "definition": "The energy of the products apart less that of the path's end. It includes the surface's relaxation afterwards, and no barrier to it was searched for.", "eV": {"r²SCAN+rVV10": 0.76, "HSE06-D3(BJ)": 0.73, "rev-vdW-DF2": 0.56, "RPBE": -0.38, "ωB97M-V": 0.77}, "agreement": "The slab's 4 methods with dispersion agree on the sign, and span 0.21 eV, or 28% of r²SCAN+rVV10's value. RPBE, without dispersion, has the opposite sign to r²SCAN+rVV10.", "zero_point_term_to_add_eV": {"r²SCAN+rVV10": -0.03}}], "rate_constants": {"about": "log₁₀ of rates in s⁻¹ over one saddle at one site, by harmonic transition-state theory. Each takes its method's energies, and r²SCAN+rVV10's quantum vibrations of the atoms that the zero-point terms cover, with those under 50 cm⁻¹ raised to that. The spread is that of the methods with dispersion. It isn't the whole error, since tunnelling, other paths, anharmonic motion and the other atoms' entropy are left out. None is given where a barrier is too low for the theory, or from a molecule that the method binds by under 3kT. They haven't been checked against measurements, and aren't rates of growth or etching.", "tables": [{"of": "From the gas over the saddle. It's for a free site and an ideal gas at 1 Torr, and holds while adsorbed molecules mostly desorb again. None is given where they would mostly fill the site. That saddle is only a later part's, and an earlier one may lie higher.", "rates": [{"celsius": 150, "log10_per_second": {"r²SCAN+rVV10": 0.0, "HSE06-D3(BJ)": 1.0, "rev-vdW-DF2": -2.2, "RPBE": -14.2, "ωB97M-V": 0.2}, "spread_in_decades": 3.2}, {"celsius": 250, "log10_per_second": {"r²SCAN+rVV10": 0.1, "HSE06-D3(BJ)": 0.9, "rev-vdW-DF2": -1.7, "RPBE": -11.3, "ωB97M-V": 0.3}, "spread_in_decades": 2.6}, {"celsius": 350, "log10_per_second": {"r²SCAN+rVV10": 0.2, "HSE06-D3(BJ)": 0.9, "rev-vdW-DF2": -1.2, "RPBE": -9.4, "ωB97M-V": 0.4}, "spread_in_decades": 2.1}]}, {"of": "From the adsorbed complex over the saddle. The molecule can desorb instead, so this doesn't rank gases by how readily they react. Another stretch of the step rises by more than this barrier, so the whole step can be slower. That saddle is only a later part's, and an earlier one may lie higher.", "rates": [{"celsius": 150, "log10_per_second": {"r²SCAN+rVV10": 5.2, "HSE06-D3(BJ)": 5.8, "rev-vdW-DF2": 4.8, "RPBE": null, "ωB97M-V": 5.3}, "spread_in_decades": 1.0}, {"celsius": 250, "log10_per_second": {"r²SCAN+rVV10": 6.5, "HSE06-D3(BJ)": 7.0, "rev-vdW-DF2": 6.2, "RPBE": null, "ωB97M-V": 6.6}, "spread_in_decades": 0.8}, {"celsius": 350, "log10_per_second": {"r²SCAN+rVV10": 7.4, "HSE06-D3(BJ)": 7.9, "rev-vdW-DF2": 7.1, "RPBE": null, "ωB97M-V": 7.5}, "spread_in_decades": 0.8}]}, {"of": "Backwards from the path's end over the saddle. The molecule can desorb instead, so this doesn't rank gases by how readily they react. That saddle is only a later part's, and an earlier one may lie higher.", "rates": [{"celsius": 150, "log10_per_second": {"r²SCAN+rVV10": -0.3, "HSE06-D3(BJ)": 0.9, "rev-vdW-DF2": 1.0, "RPBE": null, "ωB97M-V": -0.4}, "spread_in_decades": 1.4}, {"celsius": 250, "log10_per_second": {"r²SCAN+rVV10": 2.2, "HSE06-D3(BJ)": 3.1, "rev-vdW-DF2": 3.2, "RPBE": null, "ωB97M-V": 2.1}, "spread_in_decades": 1.1}, {"celsius": 350, "log10_per_second": {"r²SCAN+rVV10": 3.9, "HSE06-D3(BJ)": 4.7, "rev-vdW-DF2": 4.7, "RPBE": null, "ωB97M-V": 3.8}, "spread_in_decades": 0.9}]}]}, "states": {"about": "All of these are r²SCAN+rVV10's, unless a key names another method. An atom's number is its place in the cell, and a bonded neighbour is any atom within about 1.3 times the sum of the covalent radii, which at a saddle can be a mere contact. Energies count from the surface before the step, with any arriving gas far away. An imaginary wavenumber is from DFT's curvature along a direction that the optimiser's model gave, so its size is a lower limit. A slab's gap and edges are those of the whole thin slab at its k-points, surface states and underside included, so they aren't the material's own. Where a molecule has no bound empty level, its LUMO is a state of its box. The dipole is the whole cell's, and is positive where its positive end is on top.", "in_order": [{"state": "the surface before the step", "is": "a minimum", "lengths_Å": {"F128–Y27": 2.22, "F128–Y28": 2.22}, "bonded_neighbours_Å": {"Y27": "8 F at 2.22 to 2.46", "Y28": "8 F at 2.22 to 2.46", "F128": "Y28 2.22, Y27 2.22"}, "bader_charges_e": {"Y27": 2.42, "Y28": 2.42, "F128": -0.8}, "gap_eV": {"r²SCAN+rVV10": 7.86, "HSE06-D3(BJ)": 9.2}, "band_edges_from_the_vacuum_eV": {"r²SCAN+rVV10": {"highest_filled": -9.49, "lowest_empty": -1.62}, "HSE06-D3(BJ)": {"highest_filled": -10.59, "lowest_empty": -1.39}}, "dipole_e_Å": 0.0}, {"state": "the arriving gas", "is": "a molecule of SiC₂H₆Cl₂", "lengths_Å": {"Si145–Cl147": 2.06}, "bonded_neighbours_Å": {"Si145": "C148 1.85, C152 1.85, Cl146 2.06, Cl147 2.06", "Cl147": "Si145 2.06"}, "bader_charges_e": {"Si145": 2.97, "Cl147": -0.79}, "homo_lumo_gap_eV": {"r²SCAN+rVV10": 7.34, "HSE06-D3(BJ)": 7.61}}, {"state": "the adsorbed complex", "is": "a minimum off the path, the lowest that was found with the gas whole, which may lie at another site", "energy_eV": -0.61, "lengths_Å": {"Si145–Cl147": 2.07, "Cl147–Y27": 3.15, "Cl146–Y8": 3.22}, "bonded_neighbours_Å": {"Y8": "8 F at 2.24 to 2.47, Cl146 3.22", "Y27": "8 F at 2.24 to 2.47, Cl147 3.15", "Si145": "C148 1.84, C152 1.85, Cl146 2.07, Cl147 2.07", "Cl146": "Si145 2.07, Y8 3.22", "Cl147": "Si145 2.07, Y27 3.15"}, "bader_charges_e": {"Y8": 2.42, "Y27": 2.42, "Si145": 2.96, "Cl146": -0.77, "Cl147": -0.77, "sum over the atoms from the gas": 0.06}, "gap_eV": {"r²SCAN+rVV10": 6.7, "HSE06-D3(BJ)": 7.48}, "dipole_e_Å": 0.64, "other_bonds_since_the_reactants": "Y8–Cl146 formed"}, {"state": "the path's start", "is": "a minimum", "energy_eV": -0.19, "lengths_Å": {"Cl147–Y27": 2.83, "Si145–F128": 1.76, "Si145–Cl147": 2.29, "F128–Y27": 2.41, "F128–Y28": 2.43}, "other_bonds_since_the_reactants": "Y28–Cl146 formed"}, {"state": "the saddle", "is": "a saddle", "energy_eV": -0.02, "lengths_Å": {"Cl147–Y27": 2.61, "Si145–F128": 1.7, "Si145–Cl147": 2.88, "F128–Y27": 2.84, "F128–Y28": 2.35}, "angles_deg": {"Si145–Cl147–Y27": 96, "F128–Y27–Cl147": 62, "Cl147–Si145–F128": 71, "Y27–F128–Si145": 126, "Y28–F128–Si145": 138}, "imaginary_wavenumber_per_cm": 29, "bonded_neighbours_Å": {"Y27": "8 F at 2.22 to 2.84, Cl147 2.61", "Y28": "8 F at 2.22 to 2.44", "F128": "Si145 1.70, Y28 2.35, Y27 2.84", "Si145": "F128 1.70, C148 1.84, C152 1.84, Cl146 2.09", "Cl147": "Y27 2.61"}, "bader_charges_e": {"Y27": 2.38, "Y28": 2.42, "F128": -0.9, "Si145": 3.01, "Cl147": -0.72}, "gap_eV": {"r²SCAN+rVV10": 5.26, "HSE06-D3(BJ)": 6.14}, "dipole_e_Å": 0.07}, {"state": "the path's end", "is": "a minimum", "energy_eV": -1.11, "lengths_Å": {"Cl147–Y27": 2.68, "Si145–F128": 1.62, "Si145–Cl147": 4.11, "F128–Y27": 5.15, "F128–Y28": 2.41}, "bonded_neighbours_Å": {"Y27": "F124 2.22, F57 2.24, F102 2.26, F61 2.27, F101 2.30, F95 2.41, F67 2.46, Cl147 2.68", "Y28": "8 F at 2.27 to 2.47, Cl147 2.80", "F128": "Si145 1.62, Y28 2.41", "Si145": "F128 1.62, C152 1.83, C148 1.84, Cl146 2.07", "Cl147": "Y27 2.68, Y28 2.80"}, "bader_charges_e": {"Y27": 2.39, "Y28": 2.41, "F128": -0.88, "Si145": 3.06, "Cl147": -0.75}, "gap_eV": {"r²SCAN+rVV10": 6.54, "HSE06-D3(BJ)": 7.38}, "dipole_e_Å": 0.52, "other_bonds_since_the_reactants": "Y10–Cl146 and Y28–Cl147 formed"}, {"state": "the surface after the step", "is": "a minimum", "lengths_Å": {"Cl147–Y27": 2.74}, "bonded_neighbours_Å": {"Y27": "F124 2.21, F57 2.24, F102 2.26, F61 2.27, F101 2.30, F95 2.39, F67 2.45, Cl147 2.74", "Y28": "F129 2.22, F98 2.25, F105 2.28, F102 2.28, F109 2.30, F104 2.32, F95 2.48, Cl147 2.72", "Cl147": "Y28 2.72, Y27 2.74"}, "bader_charges_e": {"Y27": 2.4, "Y28": 2.4, "Cl147": -0.75}, "gap_eV": {"r²SCAN+rVV10": 6.51, "HSE06-D3(BJ)": 7.42}, "band_edges_from_the_vacuum_eV": {"r²SCAN+rVV10": {"highest_filled": -8.3, "lowest_empty": -1.8}, "HSE06-D3(BJ)": {"highest_filled": -8.96, "lowest_empty": -1.54}}, "dipole_e_Å": -0.15, "other_bonds_since_the_reactants": "Y28–Cl147 formed"}, {"state": "the leaving gas", "is": "a molecule of SiC₂H₆ClF", "lengths_Å": {"Si145–F128": 1.6}, "bonded_neighbours_Å": {"F128": "Si145 1.60", "Si145": "F128 1.60, C148 1.84, C152 1.84, Cl146 2.06"}, "bader_charges_e": {"F128": -0.87, "Si145": 3.08}, "homo_lumo_gap_eV": {"r²SCAN+rVV10": 7.42, "HSE06-D3(BJ)": 7.71}}]}, "structures": {"about": "Positions in Å of the reacting groups and the atoms that hold them, with the vacuum along +z. The minima and saddles are r²SCAN+rVV10's. The slab is periodic in its plane, so two bonded atoms may be printed a cell apart.", "the path's start": "Y10 6.14 -0.81 14.10; Y27 10.59 5.62 14.18; Y28 8.96 2.27 14.16; F128 9.28 4.19 15.61; Si145 9.56 3.89 17.32; Cl146 7.99 2.30 16.89; Cl147 11.29 5.32 16.91; C148 10.70 2.65 18.10; H149 11.49 3.14 18.66; H150 10.13 1.98 18.74; H151 11.15 2.03 17.32; C152 8.52 5.05 18.30; H153 8.06 5.79 17.64; H154 7.72 4.53 18.83; H155 9.14 5.60 19.01", "the saddle": "Y10 6.14 -0.81 14.08; Y27 10.61 5.63 14.25; Y28 9.00 2.27 14.07; F128 9.05 3.84 15.82; Si145 8.93 3.84 17.51; Cl146 7.23 2.64 17.53; Cl147 11.32 5.26 16.74; C148 10.20 2.80 18.35; H149 11.02 3.39 18.75; H150 9.72 2.22 19.14; H151 10.61 2.09 17.62; C152 8.39 5.50 18.09; H153 7.97 6.07 17.26; H154 7.61 5.39 18.85; H155 9.23 6.07 18.49", "the path's end": "Y10 6.14 -0.80 14.16; Y27 10.53 5.63 14.09; Y28 9.00 2.30 14.19; F128 8.03 1.72 16.32; Si145 7.74 0.92 17.69; Cl146 7.17 -1.00 17.15; Cl147 9.13 4.41 16.03; C148 9.35 0.83 18.58; H149 9.71 1.83 18.80; H150 9.25 0.28 19.52; H151 10.09 0.33 17.96; C152 6.36 1.78 18.54; H153 5.46 1.74 17.93; H154 6.14 1.31 19.50; H155 6.63 2.82 18.72"}, "notes_on_the_results": {"doubts": ["The path's start lies 0.41 eV above the adsorbed complex. No path up to it was converged, so a higher saddle may lie there.", "The bond Si145–F128 is already made at the path's start, so the reagent is chemically bound there. No saddle was located for that bond's forming, and in like steps that saddle is often the higher one."]}, "run_times": ["search for a molecule's low forms with the learned potential OrbMol-v2, 2 runs (11 atoms): 19 s each on 8 vCPUs (AMD EPYC).", "search for the step's paths with the learned potential PET-MAD and D3(BJ) (155 atoms): 6,327 s on 16 vCPUs (AMD EPYC).", "r²SCAN+rVV10 relaxation, with the learned potential PET-MAD choosing the steps, 9 runs (144 to 155 atoms): 45 to 217 s each on 16 vCPUs (AMD EPYC, Intel Xeon).", "r²SCAN+rVV10 single point, with a search for lower electronic states, 12 runs (144 to 155 atoms): 113 to 345 s each on 16 vCPUs (AMD EPYC, Intel Xeon).", "r²SCAN+rVV10 relaxation of a molecule in the DFT code, with the learned potential PET-MAD choosing the steps, 3 runs (11 atoms): 19 to 38 s each on 8 vCPUs (AMD EPYC).", "r²SCAN+rVV10 single point of a molecule in the DFT code, with a search for lower electronic states, 5 runs (11 atoms): 28 to 40 s each on 8 vCPUs (AMD EPYC, Intel Xeon).", "r²SCAN+rVV10 search for saddles and their ends in the DFT code, with the learned potential PET-MAD choosing the steps, 2 runs (155 atoms): 1,716 to 2,012 s each on 16 vCPUs (AMD EPYC).", "rev-vdW-DF2 single point of a molecule in the DFT code, with a search for lower electronic states, 4 runs (11 atoms): 26 to 190 s each on 8 vCPUs (AMD EPYC, Intel Xeon).", "RPBE single point of a molecule in the DFT code, with a search for lower electronic states, 4 runs (11 atoms): 14 to 27 s each on 8 vCPUs (AMD EPYC, Intel Xeon).", "HSE06-D3(BJ) single point of a molecule in the DFT code, with a search for lower electronic states, 4 runs (11 atoms): 33 to 57 s each on 8 vCPUs (AMD EPYC, Intel Xeon).", "ωB97M-V single point of a molecule in the DFT code, with a search for lower electronic states, 2 runs (11 atoms): 112 to 238 s each on 8 vCPUs (AMD EPYC, Intel Xeon).", "rev-vdW-DF2 single point, with a search for lower electronic states, 3 runs (144 atoms): 46 to 113 s each on 16 vCPUs (AMD EPYC).", "RPBE single point, with a search for lower electronic states, 3 runs (144 atoms): 39 to 85 s each on 16 vCPUs (AMD EPYC).", "HSE06-D3(BJ) single point, with a search for lower electronic states, 3 runs (144 atoms): 20 to 22 s each on one H200.", "ωB97M-V single point, with a search for lower electronic states, 3 runs (144 atoms): 43 to 69 s each on one H200.", "rev-vdW-DF2 single points on 4 structures in the DFT code, with a search for lower electronic states (155 atoms): 804 s on 16 vCPUs (Intel Xeon).", "RPBE single points on 4 structures in the DFT code, with a search for lower electronic states (155 atoms): 511 s on 16 vCPUs (Intel Xeon).", "HSE06-D3(BJ) single points on 4 structures in the DFT code, with a search for lower electronic states (155 atoms): 5,634 s on 16 vCPUs (Intel Xeon).", "a run of the DFT code that needed more memory (155 atoms): 5,891 s on 16 vCPUs (Intel Xeon).", "ωB97M-V single points on 4 structures in the DFT code, with a search for lower electronic states (155 atoms): 6,499 s on 32 vCPUs (AMD EPYC).", "r²SCAN+rVV10 force constants by finite differences in the DFT code, 5 runs (144 to 155 atoms): 263 to 2,063 s each on 16 vCPUs (AMD EPYC, Intel Xeon).", "r²SCAN+rVV10 force constants by finite differences in the DFT code, 2 runs (11 atoms): 260 to 846 s each on 8 vCPUs (AMD EPYC, Intel Xeon).", "search for bound states with the learned potential PET-MAD and D3(BJ) (155 atoms): 352 s on 16 vCPUs (Intel Xeon).", "search for low forms with the learned potential PET-MAD and D3(BJ) (144 atoms): 2,013 s on 16 vCPUs (AMD EPYC).", "r²SCAN+rVV10 relaxation of a molecule in the DFT code, with the learned potential OrbMol-v2 choosing the steps, 2 runs (11 atoms): 19 to 20 s each on 16 vCPUs (AMD EPYC).", "a run of the DFT code that needed more memory, 2 runs (11 atoms): 52 to 53 s each on 8 vCPUs (AMD EPYC).", "ωB97M-V single point of a molecule in the DFT code, with a search for lower electronic states, 2 runs (11 atoms): 19 to 21 s each on one H200."]}